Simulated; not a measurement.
{"formula": "PbTe", "space_group": "P6_3/mmc", "property": "Seebeck coefficient against doping and temperature", "of": {"carriers": "electrons"}, "method": {"name": "Boltzmann equation at a constant relaxation time, on HSE06's bands with spin–orbit coupling, as our own script fitted them to its levels and r²SCAN's", "program": "The DFT code and BoltzTraP2 26.3.1", "known_error": "In our tests on five undoped semimetals at 300 K, it had the wrong sign in two, and missed the measured coefficients by 8 to 79 μV/K, while it gave another, Fe₂VAl, a false gap of about 1 eV. In later tests with the DFT code on ScAs and WSi₂, whose bands overlap by over 1 eV, it had the right signs, and missed their small coefficients by up to 7 μV/K. Our only test on a doped crystal whose bands overlap by over 0.1 eV in r²SCAN was Cu₃SbSe₄, which is really a semiconductor, and there it missed measured coefficients by up to 370 μV/K. Our checks add no k-points between the lines that a note describes, so a value can occasionally be off by several times what they show, above all where many bands cross near an edge, as in a supercell."}, "notes": ["Each mass is that of one parabolic band with as many electrons and the same conductivity or Seebeck coefficient. Those are of the electrons alone, and count the undoped crystal's own among them.", "The values without an axis are for grains of all orientations side by side.", "While one sign of carrier conducts, the coefficient depends on how the relaxation time changes with energy, and not on its length. The second set of values has scattering in proportion to the density of states, which in doped crystals missed measurements by more, nearly always falling short, and sometimes had the wrong sign. Among undoped semimetals it had the measured sign in CoSi, NbP, NbAs, TaAs and ScAs, but on r²SCAN's bands not in Fe₂VAl.", "Doping only moves the Fermi level in the static crystal's bands, which is crude at 10²¹ per cm³. Phonon drag and polarons are left out, and whether the crystal can be so doped or so heated isn't calculated.", "The remaining notes are on the crystal's structure and ground state.", "Without spin–orbit coupling, the gap in r²SCAN+rVV10 of a compound of Pb, Bi or Po can be far wider than the real one, as it is in PbTe and Bi₂Te₃.", "With spin–orbit coupling a gap in r²SCAN+rVV10 is usually too narrow, so it needn't be nearer the real one than the gap without."], "caution": "Some of these results are doubtful; see the notes after them.", "structure": {"cell": {"a": 4.421, "c": 8.128}, "sites": [["Pb", "2c", "1/3", "2/3", 0.25], ["Te", "2a", 0, 0, 0]], "relaxed_in": "r²SCAN+rVV10", "starting_structure": "a calculated one from the Alexandria database"}, "values": {"net_doping_per_cm3": [1e+18, 1e+19, 1e+20, 1e+21], "seebeck_coefficient_microvolt_per_K": {"300 K": [null, null, -33, null], "600 K": [3, -7, -59, null], "900 K": [1, -6, -57, null]}, "seebeck_coefficient_with_scattering_by_density_of_states_microvolt_per_K": {"300 K": [-74, -63, -1, null], "600 K": [-54, -50, -11, null], "900 K": [-44, -42, -22, null]}, "seebeck_coefficient_by_axis_microvolt_per_K": {"a": {"300 K": [46, 25, -38, null], "600 K": [34, 21, -62, null], "900 K": [23, 15, -52, null]}, "c": {"300 K": [null, null, null, null], "600 K": [-21, -28, -57, null], "900 K": [-17, -22, -61, null]}}, "conductivity_over_relaxation_time_1e18_per_ohm_m_s": {"300 K": [9.4, 9.4, 22, null], "600 K": [15, 15, 22, null], "900 K": [21, 22, 26, null]}, "conductivity_over_relaxation_time_by_axis_1e18_per_ohm_m_s": {"a": {"300 K": [6.1, 5.8, 13, null], "600 K": [9.4, 9.4, 13, null], "900 K": [14, 14, 16, null]}, "c": {"300 K": [16, 17, 39, null], "600 K": [25, 25, 39, null], "900 K": [36, 36, 44, null]}}, "undoped_seebeck_coefficient_microvolt_per_K": {"300 K": null, "600 K": 4, "900 K": 2}, "undoped_seebeck_coefficient_with_scattering_by_density_of_states_microvolt_per_K": {"300 K": -76, "600 K": -55, "900 K": -45}, "undoped_seebeck_coefficient_by_axis_microvolt_per_K": {"a": {"300 K": 48, "600 K": 35, "900 K": 24}, "c": {"300 K": null, "600 K": -21, "900 K": -16}}, "undoped_conductivity_over_relaxation_time_1e18_per_ohm_m_s": {"300 K": 9.4, "600 K": 14, "900 K": 21}, "undoped_conductivity_over_relaxation_time_by_axis_1e18_per_ohm_m_s": {"a": {"300 K": 6.1, "600 K": 9.4, "900 K": 14}, "c": {"300 K": 16, "600 K": 25, "900 K": 36}}, "undoped_carriers_of_each_sign_per_cm3": {"300 K": 2e+19, "600 K": 4.2e+19, "900 K": 7.7e+19}, "fermi_level_above_the_conduction_band_bottom_eV": {"300 K": [0.17, 0.19, 0.35, null], "600 K": [0.22, 0.23, 0.34, null], "900 K": [0.27, 0.27, 0.35, null]}, "conductivity_mass_in_electron_masses": {"300 K": [0.078, 0.082, 0.13, null], "600 K": [0.11, 0.11, 0.14, null], "900 K": [0.13, 0.14, 0.15, null]}, "seebeck_mass_in_electron_masses": {"300 K": [null, null, null, null], "600 K": [0.2, 0.2, 0.26, null], "900 K": [0.26, 0.26, 0.3, null]}, "highest_power_factor_over_relaxation_time_1e10_W_per_m_K2_s": {"300 K": null, "600 K": 15, "900 K": 34}, "doping_at_that_power_factor_per_cm3": {"300 K": null, "600 K": 7e+20, "900 K": 7e+20}, "seebeck_coefficient_at_that_power_factor_microvolt_per_K": {"300 K": null, "600 K": -44, "900 K": -64}, "overlap_of_these_bands_eV": 0.2}, "ground_state": {"method": "r²SCAN+rVV10", "program": "dft", "energy_above_hull_meV_per_atom": 110, "magnetic_order": "none"}, "notes_on_the_results": {"notes": ["The bands are r²SCAN's, corrected by a fit to HSE06's own levels at 54 k-points. Near the edges the fit misses a point that is left out of it by about 13 meV, on average.", "The bands have an overlap of 0.20 eV, against an overlap of 0.24 eV in r²SCAN with spin–orbit coupling. A narrow gap or an overlap can change much with the method, and these results with it.", "Within 0.3 eV of their bottom, the conduction bands have minima at M (3 valleys). Valleys with a barrier of under 15 meV between them count as one. Where two bands cross, the interpolation can make the crossing look like a valley.", "The sums count the calculated bands' states within 1.2 eV of the band edges, with BoltzTraP2's limit on the Fermi function's argument (fd._FD_XMAX) set to 60. For the second set, our script finds the mean squared velocity at each energy in bins of 0.005 meV, on up to eight randomly shifted k-meshes.", "BoltzTraP2 interpolated the bands from 2,907 k-points that symmetry leaves distinct, and misses further points near the edges by about 1 meV. The crystal's lattice planes lie up to 8.1 Å apart, so each k-point near a band edge was put on a line of 20 across the zone, at right angles to those planes. As a check, the sums were repeated with lines of half as many, and with a Fourier series that is smoother from one line to the next, and on a coarser mesh of the interpolated bands, each time with other random shifts. That changes the given tables of Seebeck coefficients and conductivities by 4% or less, with a coefficient's size taken as at least 86 μV/K and at most 500. Any that it changes by over 5%, or doesn't give, is null, as is an axis's coefficient wherever its conductivity is. So is any mass or power factor that rests on one, or itself changes by over 10%, or whose best doping isn't settled.", "The undoped crystal's own electrons and holes change the coefficient by 10 μV/K or more up to 10¹⁹ per cm³ at 300 K, up to 10²⁰ at 600 K and up to 10²⁰ at 900 K, and the second set's often at heavier doping and lower temperature too. Those values, of which some even have their sign reversed, hang on the overlap, and on giving electrons and holes the same relaxation time.", "The undoped values hang on the overlap, and the coefficient above all on the assumption that electrons and holes have the same relaxation time. At 600 and 900 K the two sets disagree even in its sign, so the bands alone don't settle it.", "A Seebeck coefficient is also null where the Fermi level would lie over 0.5 eV beyond the overlap, which wasn't calculated.", "The highest power factor is sought among the dopings of 10¹⁷ to 10²¹ per cm³ that give the coefficient the carriers' own sign, and leave the Fermi level within 0.5 eV of the overlap. At 600 and 900 K it is still rising at one of those limits. At 600 and 900 K its coefficient is under 100 μV/K in size, so the carriers' own conduction of heat would leave a poor thermoelectric.", "The remaining notes are on the crystal's structure and ground state.", "The crystal lies 110 meV per atom above another structure of this formula, a measured one (COD 9011358) in space group Fm-3m."]}, "run_times": {"this_property": ["r²SCAN single point, 2 runs (4 atoms): 5 s (75 k-points) and 7 s (405 k-points) on 4 vCPUs (AMD EPYC).", "r²SCAN single point with band energies, 3 runs (4 atoms, 196 k-points): from 6 s (bands at 46 k-points) to 8 s (bands at 91 k-points) on 4 vCPUs (AMD EPYC), summing to 20 s.", "r²SCAN+SOC single point with band energies, 3 runs (4 atoms, 196 k-points): from 26 s (bands at 10 k-points) to 35 s (bands at 36 k-points) on 4 vCPUs (Intel Xeon), summing to 87 s.", "r²SCAN+SOC single point with band energies, 5 runs (4 atoms, 196 k-points): from 9 s (bands at 125 k-points) to 21 s (bands at 175 k-points) on 16 vCPUs (Intel Xeon), summing to 75 s.", "Gaussian-process model of a hybrid's correction to the bands, 4 runs: 2 to 3 s each on 4 vCPUs (Intel Xeon), summing to 9 s.", "HSE06+SOC single point with band energies, 3 runs (4 atoms, 75 k-points, light settings): from 47 s to 81 s (both of those: bands at 13 k-points) on 16 vCPUs, summing to 3.1 min.", "r²SCAN+SOC single point with band energies, 11 runs (4 atoms, 196 k-points): from 12 s (bands at 209 k-points) to 31 s (bands at 208 k-points) on 16 vCPUs (Intel Xeon), summing to 3.6 min.", "BoltzTraP2, band interpolation and Boltzmann transport, 3 runs (4 atoms, 7 bands): from 2.1 min (2,907 irreducible k-points) to 3.9 min (2,526 irreducible k-points) on 4 vCPUs (AMD EPYC), summing to 8.9 min.", "BoltzTraP2, band interpolation and Boltzmann transport (4 atoms, 7 bands, 2,907 irreducible k-points): 2.9 min on 16 vCPUs (AMD EPYC).", "BoltzTraP2, band interpolation and search for valleys (4 atoms, 7 bands, 620 irreducible k-points): 37 s on 4 vCPUs (AMD EPYC).", "Together these used 3.7 vCPU-hours."]}}